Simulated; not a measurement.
{"formula": "KTlAl2Cl8", "space_group": "R-3", "property": "refractive index and optical absorption", "method": {"name": "r²SCAN+rVV10 by independent particles, moved to HSE06's gap, without excitons, local fields, phonons or spin–orbit coupling", "program": "dft", "known_error": "In our tests on 54 crystals with direct gaps over 1.2 eV, it missed the refractive index measured below the gap by 3% on average, while Abbe numbers were about a quarter too high, and absorption near the edge was often only half the measured."}, "notes": ["If p, d or f levels of Tl form a band edge, spin–orbit coupling mixes them, which can brighten a weak or forbidden transition, though not one that parity forbids.", "The onsets share the error of HSE06's gap. In our tests on ten halides of Tl or Pb, HSE06 without spin–orbit coupling missed the measured gap by 0.3 eV on average, either way.", "In our tests on five halides of Tl or Pb, HSE06's gap with the coupling was 0.4 to 1.0 eV narrower than the measured one.", "Coordinates of k are in the reciprocal axes of the conventional cell.", "The remaining notes are on the crystal's structure and ground state.", "Without spin–orbit coupling, the gap in r²SCAN+rVV10 of a halide of Tl or Pb is typically about 10% too narrow.", "With spin–orbit coupling a gap in r²SCAN+rVV10 is usually too narrow, so it needn't be nearer the real one than the gap without."], "caution": "Some of these results are doubtful; see the notes after them.", "values": {"refractive_index_at_long_wavelengths": 1.69, "electronic_permittivity": 2.85, "refractive_index_at_589_nm": 1.71, "refractive_index_at_589_nm_by_polarisation": {"across c": 1.71, "along c": 1.72}, "birefringence_at_long_wavelengths": 0.01, "birefringence_at_589_nm": 0.01, "abbe_number": 42, "onset_of_direct_absorption_at_1_per_μm_eV": 6.61, "onset_above_band_gap_eV": 0.06, "onset_of_direct_absorption_at_10_per_μm_eV": 6.65, "direct_absorption_at_589_nm_per_μm": 0, "efficiency_of_an_ideal_solar_cell_0.5_μm_thick_by_direct_absorption_percent": 0.0}, "structure": {"cell": {"a": 6.6, "c": 26.787}, "sites": [["K", "3a", 0, 0, 0], ["Tl", "3b", 0, 0, 0.5], ["Al", "6c", 0, 0, 0.2411], ["Cl", "6c", 0, 0, 0.1613], ["Cl", "18f", -0.0003, 0.3982, 0.9347]], "relaxed_in": "r²SCAN+rVV10", "starting_structure": "a calculated one from the Alexandria database"}, "ground_state": {"method": "r²SCAN+rVV10", "program": "dft", "energy_above_hull_meV_per_atom": 9, "magnetic_order": "none"}, "notes_on_the_results": {"notes": ["Every transition is moved up by 0.80 eV, which makes the least direct gap 6.61 eV, as in HSE06. The band gap in HSE06 is 6.56 eV, and without phonons nothing is absorbed between the two.", "The transition across r²SCAN+rVV10's least direct gap, at a point near k = (0.01, 0.36, 0.75), is weak: its Kane energy 2|p|²/m is 0.21 eV, as a mean over polarisations (0.15 across c and 0.35 along c). The first transition at that point whose mean Kane energy is 1 eV or more lies 0.14 eV higher. But absorption is strong just above that gap, so the transition across the least direct gap doesn't describe the edge.", "Up to 14 eV, the mean ε₂, smoothed by 0.1 eV, has peaks of 4.3 at 7.5 eV, 4.4 at 9.8 eV and 4.6 at 10.8 eV.", "Spin–orbit coupling, which is left out, narrows the least direct gap by 0.57 eV, and may move the onsets by as much."]}, "run_times": {"this_property": ["HSE06 single point with band energies (12 atoms, 25 k-points, bands at 5 k-points): 9 s on 16 vCPUs (AMD EPYC).", "r²SCAN+rVV10 single point with independent-particle optics (12 atoms, 81 k-points, 107 bands, k·p interpolation between the k-points): 47 s on 4 vCPUs (Intel Xeon).", "r²SCAN+rVV10 single point with independent-particle optics (12 atoms, 81 k-points, 1 k-point for the optics, 38 empty bands): 38 s on 4 vCPUs (Intel Xeon).", "Together these used 8.1 vCPU-minutes."]}}